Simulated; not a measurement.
{"formula": "SmCoGa5", "space_group": "P4/mmm", "property": "surface energy and work function", "of": {"face": "(0 0 1)", "terminations": ["2 Ga, with Co at 1.27 Å beneath it as cut", "SmGa, with 2 Ga at 2.15 Å beneath it as cut"]}, "method": {"name": "r²SCAN on a slab", "program": "our DFT code", "known_error": "In our r²SCAN tests, work functions were 0.2 eV too low on average and up to 0.7 (37 faces of 16 crystals), and five elements' mean surface energies within 21% of measurement; compounds' are untested."}, "notes": ["The surface stress is rough: in our test on one face of a metal, it went from 0.8 to 1.9 N/m with the mesh and the thickness.", "The cut breaks 22.5 Ga–Ga (3.01 Å) and 22.5 Sm–Ga (3.01 Å) bonds per nm², for the two new faces together.", "The slab's two sides differ, so its energy and stress are their means, and any pair of numbers is in the order of the terminations.", "The slab is bare and stoichiometric. A learned potential (PET-OMat) chose its cut and starting positions, from which r²SCAN relaxed it, with its middle held. A reconstruction may have been missed, and no other thickness was tried.", "The remaining notes are on the crystal's structure and ground state.", "Sm is calculated as trivalent, with its 4f electrons held in the core, so their moment and levels are left out. Its PAW file is pslibrary's, regenerated with an added f projector that was set by agreement with VASP.", "r²SCAN puts the magnetic metals Cr, Fe and Co too low in energy beside many of their compounds, so one that has been made can seem unstable, most of all where that element is among its competing phases."], "structure": {"cell": {"a": 4.216, "c": 6.839}, "sites": [["Sm", "1a", 0, 0, 0], ["Co", "1b", 0, 0, 0.5], ["Ga", "1c", 0.5, 0.5, 0], ["Ga", "4i", 0, 0.5, 0.3147]], "relaxed_in": "r²SCAN", "starting_structure": "a calculated one from the Materials Project", "slab": {"atoms": 14, "thickness_A": 13.7, "surface_cell": {"a": 4.22, "b": 4.22, "gamma": 90.0}}}, "values": {"mean_surface_energy_J_per_m2": 1.09, "work_function_eV": [4.2, 3.29], "mean_tensile_surface_stress_averaged_over_directions_N_per_m": 1.8, "outer_atoms_move_out_from_slab_middle_A": [{"Ga": 0.03}, {"Sm": -0.03, "Ga": -0.28}]}, "ground_state": {"method": "r²SCAN", "program": "our DFT code", "energy_above_hull_meV_per_atom": 8, "magnetic_order_without_4f_moments": "none"}, "run_times": {"this_property": ["The learned potential PET-OMat, first guess at the structure, which DFT may not use (7 atoms): 7 s on 4 vCPUs (Intel Xeon).", "The learned potential PET-OMat, screening and relaxations of candidate slabs, 3 runs (at most 112 atoms): from 44 s (1 face) to 3.6 min (13 faces) on 16 vCPUs, summing to 5.2 min.", "Our DFT code, r²SCAN relaxation in a fixed cell, 5 runs (cell with vacuum): from 19 s (14 atoms, 81 k-points, 4 steps) to 3.0 min (56 atoms, 30 k-points, 6 steps) on 16 vCPUs (Intel Xeon), summing to 9.9 min.", "Our DFT code, r²SCAN single point, 4 runs: from 35 s (7 atoms, 1,690 k-points) to 1.9 min (14 atoms, 169 k-points, cell with vacuum) on 4 vCPUs (Intel Xeon), summing to 5.0 min.", "Our DFT code, r²SCAN single point, 6 runs: from 26 s (14 atoms, 896 k-points) to 3.0 min (56 atoms, 56 k-points, cell with vacuum) on 16 vCPUs, summing to 7.6 min.", "Together these used 6.4 vCPU-hours.", "These runs were for 5 cuts of its faces together."]}}